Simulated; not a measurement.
{"formula": "NbN", "space_group": "Fm-3m", "property": "the formation energy and the cohesive energy", "method": {"name": "the RPA on formation and cohesion, starting from the crystal as relaxed in r²SCAN", "program": "VASP 6.6.1", "as_run": ["VASP calculated the energy by the RPA, with exact exchange, on r²SCAN's orbitals, for the structure that r²SCAN relaxed, and moved no atom."], "by_quantity": ["formation energy, cohesive energy: RPA"], "in_general": "Exact exchange plus correlation in the random-phase approximation (RPA), on r²SCAN's orbitals, for the relaxed crystal, its elements and most free atoms, without vibrations. It takes metals and magnets. In our tests it missed 41 measured formation enthalpies by 0.05 eV per atom on average, and r²SCAN by 0.07. Twelve light insulators' cohesive energies were 0.1 to 0.4 eV per atom below the measurements in Goldzak et al. (2022). VASP gives the exchange and correlation energies. In a second check, our DFT code repeats them for the crystal and most elements, but no free atom. Our own scripts combine and extrapolate runs with several cutoffs, k-meshes, boxes and frozen cores.", "caveats": ["The error is judged from the changes with the k-mesh and from tests against a second program. The cohesive energy's error also has an allowance for the free atoms, which is largest, and partly a guess, for an open d shell. Both errors leave out the RPA's own error.", "The RPA's orbitals, r²SCAN's and not PBEsol's, were chosen here partly because they matched measured energies and volumes slightly better, in tests that may have included this crystal."]}, "notes": ["VASP calculated the energy by the RPA, with exact exchange, on r²SCAN's orbitals, for the structure that r²SCAN relaxed, and moved no atom.", "The error is judged from the changes with the k-mesh and from tests against a second program. The cohesive energy's error also has an allowance for the free atoms, which is largest, and partly a guess, for an open d shell. Both errors leave out the RPA's own error. Between two forms of one formula the elements cancel, which usually leaves an error of 0.01 to 0.025 eV per atom. The calculations went as far as 216 k-points for NbN."], "caution": "Some of these results are doubtful; see the notes after them.", "structure": {"cell": {"a": 4.411}, "sites": [["Nb", "4a", 0, 0, 0], ["N", "4b", 0.5, 0.5, 0.5]], "relaxed_in": "r²SCAN", "starting_structure": "a measured one from the Crystallography Open Database"}, "values": {"formation_energy_by_the_RPA_in_eV_per_atom": -1.05, "cohesive_energy_by_the_RPA_in_eV_per_atom": 6.92}, "notes_on_the_results": {"notes": ["Formation energy by the RPA: −1.05 ± 0.03 eV per atom, from bcc Nb (space group Im-3m) and N₂ molecules, whose energies were found beforehand. Solid Nb is as r²SCAN+rVV10 relaxed it.", "r²SCAN itself gives a formation energy of −1.107 eV per atom. In our tests on six d metals' nitrides with a sound measurement, the RPA came within 0.03 eV per atom for TiN and Mo₂N and bound the others 0.05 to 0.20 too weakly, and r²SCAN missed by 0.01 to 0.19, on either side. In a wider test, of 13, the RPA on r²SCAN's orbitals missed by up to 0.39, and r²SCAN by up to 0.26.", "Cohesive energy by the RPA: 6.92 ± 0.14 eV per atom, from free atoms, without zero-point motion. For comparison, it gives 7.0 ± 0.3 for bcc Nb and 4.77 for N₂ molecules, in eV per atom.", "r²SCAN itself gives a cohesive energy of 6.72 eV per atom."], "on_the_method": {"caveats": ["In our tests on six d metals' nitrides with a sound measurement, the RPA came within 0.03 eV per atom for TiN and Mo₂N and bound the others 0.05 to 0.20 too weakly, and r²SCAN missed by 0.01 to 0.19, on either side. In a wider test, of 13, the RPA on r²SCAN's orbitals missed by up to 0.39, and r²SCAN by up to 0.26."], "uncertainty_of_the_calculation": {"formation energy": "0.03 eV per atom", "cohesive energy": "0.14 eV per atom"}}}, "run_times": {"this_calculation": ["Choice of k-meshes: 1 s on 4 vCPUs (AMD EPYC).", "VASP, r²SCAN ground state (2 atoms, 18×18×18 k-mesh): 27 s on 16 vCPUs (Intel Xeon).", "VASP, RPA@r²SCAN total energy with its ground state (2 atoms, 32 k-points, 540 eV cutoff, all bands, 360 eV response cutoff): 70 s on 16 vCPUs (AMD EPYC).", "VASP, RPA@r²SCAN total energy at reduced cutoffs with its ground state, 3 runs (2 atoms, 400 eV cutoff, bands to 220 eV, 150 eV response cutoff): from 31 s (32 k-points) to 68 s (6×6×6 k-mesh) on 16 vCPUs, summing to 2.5 min.", "Together these used 66 vCPU-minutes."]}}